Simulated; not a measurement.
{"material": "amorphous Si₅₆Mg₃₉Ti₅ oxide", "nominal_atomic_percent": {"Mg": 14.94, "O": 61.69, "Si": 21.46, "Ti": 1.92}, "how_its_cells_were_made": "The learned potential PET-MAD-S 1.6 cooled 6 melts of about 100 atoms (starting temperature 3300 to 4000 K) at 73 to 88 K/ps, with its pressure corrected to DFT's, to 45% of their starting temperature, and then to 300 K in a few ps. VASP, in r²SCAN+rVV10 without spin, then relaxed each glass's atoms and volume at 0 K. Springs kept the hot anions from pairing. So fast a quench leaves more disorder than a real glass has, and the composition may really crystallise or unmix.", "cell": "Number 5 of 6. One cell's values scatter about the glass's.", "atoms_in_the_cell": {"Mg": 15, "O": 63, "Si": 22, "Ti": 2}, "structure": {"method": "A learned potential's quench, last relaxed in r²SCAN+rVV10 by our DFT code.", "cubic_cell_side_angstrom": 10.891, "positions_angstrom": {"Mg": [[0.88, 8.42, 10.72], [2.53, 8.15, 4.9], [7.35, 8.39, 7.05], [10.47, 0.76, 7.21], [9.19, 2.16, 9.93], [8.17, 3.42, 3.64], [8.76, 8.49, 2.01], [1.84, 3.93, 3.01], [4.85, 4.35, 2.46], [6.06, 7.83, 9.92], [7.43, 5.78, 1.61], [0.0, 3.12, 5.19], [8.07, 10.68, 4.25], [8.32, 4.93, 8.94], [5.53, 6.93, 4.59]], "O": [[5.6, 8.03, 8.01], [0.49, 2.44, 6.91], [9.53, 8.29, 6.92], [0.53, 4.74, 1.16], [0.8, 10.0, 6.98], [1.56, 0.98, 0.32], [7.32, 1.63, 6.31], [10.6, 7.72, 2.27], [2.43, 7.54, 3.03], [10.04, 2.44, 1.06], [4.69, 5.36, 5.27], [9.83, 0.04, 5.5], [2.99, 5.01, 1.6], [0.32, 2.6, 3.34], [9.02, 3.35, 5.44], [4.22, 7.91, 5.73], [7.83, 8.99, 9.23], [9.65, 6.2, 4.71], [4.98, 6.39, 2.73], [4.85, 2.82, 5.77], [5.06, 0.62, 1.79], [0.91, 7.42, 5.7], [4.47, 4.35, 9.51], [6.75, 0.22, 8.48], [2.67, 1.56, 6.1], [7.17, 9.89, 2.45], [10.62, 0.99, 9.17], [0.99, 9.34, 4.06], [4.74, 6.69, 10.87], [2.25, 1.53, 8.72], [9.92, 8.82, 10.82], [7.26, 7.17, 5.55], [4.92, 0.44, 6.8], [0.98, 4.8, 4.8], [4.48, 0.68, 4.29], [10.57, 5.74, 7.09], [3.66, 2.81, 2.86], [9.33, 4.22, 10.4], [8.54, 3.11, 8.15], [6.84, 4.24, 6.49], [9.07, 8.77, 4.3], [1.54, 9.4, 1.43], [1.56, 9.98, 9.51], [7.81, 7.4, 0.4], [7.12, 10.03, 6.01], [3.52, 6.3, 7.95], [2.52, 0.52, 2.69], [8.71, 1.53, 3.26], [8.2, 0.63, 10.59], [6.03, 4.57, 0.86], [3.08, 8.82, 7.77], [8.88, 4.53, 2.14], [4.66, 8.89, 1.78], [10.76, 0.23, 2.22], [2.02, 7.02, 0.45], [6.33, 3.93, 3.84], [0.73, 7.83, 8.57], [6.69, 5.8, 9.47], [6.11, 9.85, 10.83], [1.99, 4.94, 9.82], [7.73, 7.03, 3.03], [2.7, 3.84, 7.56], [9.27, 6.82, 9.05]], "Si": [[2.03, 2.39, 7.34], [1.58, 9.16, 8.09], [1.88, 5.42, 0.48], [3.18, 4.9, 8.68], [7.98, 3.09, 6.64], [10.13, 1.69, 2.53], [4.19, 7.68, 7.33], [8.79, 7.98, 10.15], [1.06, 8.39, 2.69], [8.43, 7.23, 4.45], [7.29, 10.51, 9.86], [0.17, 5.99, 5.49], [5.49, 5.26, 10.4], [6.53, 0.33, 6.89], [5.66, 4.14, 5.34], [1.23, 0.72, 9.66], [10.31, 7.18, 7.8], [5.81, 10.06, 1.59], [9.91, 4.09, 0.99], [3.96, 1.23, 2.85], [1.39, 0.11, 1.67], [4.22, 1.38, 5.71]], "Ti": [[3.87, 7.22, 1.68], [10.53, 9.32, 5.43]]}}, "density": {"method": "The volume that VASP's r²SCAN+rVV10 gave after the learned potential's quench.", "known_error": "It was 4% from the measured density (root mean square) in 45 oxide glasses and dense films.", "g_per_cm3": 2.68}, "thermal_conductivity": {"method": "Calculated by the harmonic theory of Allen and Feldman, in r²SCAN+rVV10 without spin, by our plane-wave PAW DFT code. That relaxed the cell's atoms again at its volume, to 0.003 eV/Å, and found its force constants by perturbation theory, at 500 eV and Γ. They were interpolated to 4×4×4 wavevectors, with the long-ranged forces of the Born charges. A mode's diffusivity sums its couplings to the others by the heat flux, and we gave that sum's delta function a Gaussian's standard deviation of 1.4 meV, which is four spacings of the lower half of the modes. The modes have Bose–Einstein statistics, and the structure is frozen at every temperature. Anharmonicity, the long free paths of sound waves, any electrons' heat and a film's interfaces are left out.", "known_error": "It usually reads low, and it failed its check on films. For about 55 bulk oxide glasses at room temperature, it gave a median 0.8 of the measured value, and 0.65 to 1.1 for eight in ten. About a quarter of those were measured as diffusivities, which we multiplied by our own heat capacities. For 19 oxide and nitride films the median was 0.8 too, but that range was 0.5 to 1.6, and it predicted the changes between one laboratory's films no better than assuming none. In–Zn and In–Ga–Zn oxides read 0.45 to 0.75, and no oxide of Hf or Zr could be checked. Other temperatures are nearly unchecked, and the cold values can be much lower still, as Si₃N₄'s was at 100 K.", "at_300_k_w_per_m_k": 0.974, "along_x_y_and_z_at_300_k_w_per_m_k": [0.997, 0.86, 1.07], "by_temperature_w_per_m_k": {"100 K": 0.464, "150 K": 0.668, "200 K": 0.807, "250 K": 0.904, "300 K": 0.974, "400 K": 1.07, "500 K": 1.12, "600 K": 1.16}}, "dielectric_response": {"method": "Perturbation theory in r²SCAN+rVV10 by our DFT code, on a shifted 2×2×2 mesh, with the ions' part from the harmonic modes at Γ. One soft mode can dominate that part in a cell.", "known_error": "These weren't themselves checked against measurements. In 356 oxide cells both constants were a median 2% above those of a method in VASP, whose static constant erred by about 25% against measured oxides. That one was 1.6 to 1.8 times too high for five of nine films with much La or Zr, and only 0.4 to 0.6 of the four highest measured constants, those of Nb₂O₅, SrTa₂O₆, LaLuO₃ and a bismuth borate.", "electronic_dielectric_constant": 2.56, "static_dielectric_constant": 6.43, "mean_born_charges_e": {"Mg": 2.04, "O": -1.7, "Si": 3.13, "Ti": 3.98}}, "run_times": ["r²SCAN+rVV10 relaxation, perturbation theory with a field and Allen–Feldman sums in our DFT code (102 atoms): 360 s on 16 vCPUs (AMD EPYC)."]}